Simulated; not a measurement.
{"formula": "Nb5Ge3C", "space_group": "P6_3/mcm", "property": "optical response and colour of a metal", "method": {"name": "r²SCAN", "program": "dft", "known_error": "In our tests on 21 metals, its reflectance near 633 nm missed the measured one by 4 percentage points in the median, but by 19 to 28 in copper, TiN and AuAl₂, and in an earlier test by 38 in VN."}, "notes": ["The spectrum is that of independent particles, without local fields or spin–orbit coupling. The free electrons' damping isn't calculated, but taken as 0.1 eV. The transitions between bands are smeared by 0.1 eV, and their lifetimes, which would smooth peaks and dips, are left out.", "A reflectance is a flat surface's at normal incidence, and the colour is that of its mirror reflection in daylight. They and ε are means over polarisations. The film is free-standing and has that mean ε, and the sunlight is AM1.5G. The sphere is far smaller than the wavelength, and a value for a range is a mean over photon energy.", "The lowest plasmon is taken as the first energy at which ε₁ rises through zero with an ε₂ under 2, or under 5 if that zero is sharp. The strongest peak of energy loss can lie far higher. Over 8 eV ε₁ often grazes zero, so the plasmon can be many eV wide, and another zero could have counted. Its energy hasn't been tested against measurement."], "structure": {"cell": {"a": 7.615, "c": 5.493}, "sites": [["Nb", "4d", "1/3", "2/3", 0], ["Nb", "6g", 0.2292, 0, 0.25], ["Ge", "6g", 0.5943, 0, 0.25], ["C", "2b", 0, 0, 0]], "relaxed_in": "r²SCAN", "starting_structure": "a calculated one from the Open Quantum Materials Database"}, "values": {"unscreened_plasma_energy_of_free_electrons_eV": 2.76, "least_unscreened_plasma_energy_over_polarisations_eV": 2.45, "polarisation_of_plasmon_and_onset": "along c", "lowest_plasmon_eV": 20.45, "interband_onset_eV": null, "reflectance_percent": {"450 nm": 47, "550 nm": 52, "633 nm": 56, "650 nm": 56}, "permittivity_at_633_nm": {"ε1": 1.4, "ε2": 24}, "interband_ε2": {"0.5 eV": 78, "0.75 eV": 55, "1 eV": 43, "1.25 eV": 35, "1.5 eV": 29, "2 eV": 23, "3 eV": 16, "5 eV": 13}, "colour_CIELAB": {"L*": 77, "a*": 2, "b*": 5, "C*": 5}, "sunlight_absorbed_by_an_opaque_piece_percent": 43, "daylight_through_a_10_nm_film_percent": 23, "width_of_hyperbolic_range_eV": 0.0, "absorption_of_a_small_sphere_in_water_um2_per_um3": {"400 to 700 nm": 13, "700 to 1350 nm": 4.6}, "mean_interband_ε2_from_800_to_2500_nm": 45}, "ground_state": {"method": "r²SCAN", "program": "dft", "energy_above_hull_meV_per_atom": 0, "magnetic_order": "none"}, "notes_on_the_results": {"notes": ["The free electrons' plasma energy is 2.76 eV (2.5 across c and 3.3 along c). The plasmon is given for light polarised along c, where the crystal conducts best. That polarisation's ε₁ first rises through zero at 1.32 eV, but with an ε₂ of 26 that is too damped to count as a plasmon. The lowest zero that is sharp, or has little loss, is the plasmon at 20.45 eV.", "For light polarised along c, the ε₂ of the transitions between bands is already over 1 at 0.3 eV, the lowest energy that is looked at, so no onset is given. A clear window, in which it stays under 1 just above the plasmon, is looked for only where the plasmon lies under 5 eV.", "At 633 nm, by axis, ε is −1.0 + 25i across c and 6.1 + 22i along c. Depending on the polarisation, it reflects 58% across c and 52% along c, a contrast of 6 points.", "The absorption of a small sphere of it in water has no strong, clear peak between 0.5 and 5 eV, but rises to 36 μm² per μm³ by 5 eV. The sphere's plasmon needs ε₁ near −3.5 and a small ε₂.", "From 0.3 eV, the lowest energy that is looked at, to 1.31 eV, ε₁ is negative for one polarisation and positive for another, and that is the widest of several such stretches. But to count as hyperbolic it has to be larger in size than ε₂ in both, and no such range is 0.05 eV wide. Within that stretch it comes nearest at 0.68 eV, where ε is 16 + 61i across c and −32 + 58i along c."]}, "run_times": {"this_property": ["r²SCAN single point with independent-particle optics (18 atoms, 288 k-points, 247 bands, k·p interpolation between the k-points): 2.1 min on 4 vCPUs (AMD EPYC)."]}}